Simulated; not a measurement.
{"formula": "Hf2ZrMn", "space_group": "Cmcm", "property": "magnetocrystalline anisotropy and orbital moments", "method": {"name": "r²SCAN with spin–orbit coupling, in the projected form, by second variation, summed by tetrahedra", "program": "dft", "known_error": "On 20 ferromagnetic metals in our tests, given their measured structures and orders, it had the measured easy direction for 16 and the anisotropy constant within a factor of two for 10, but another order can reverse its sign. r²SCAN has no unique form for spins that can tilt. On 60 random magnets with small cells, in the DFT code but with smearing, older PAW data and coarser k-meshes, the spin–orbit part in its multicollinear form, which we trust less, differed from the projected form's by a median of 21%, and had the other sign for 6. In the projected form, second variation came within 10% of self-consistent runs for 56 of the 58 of those that had both."}, "notes": ["With so heavy an element, second variation can be a third off a self-consistent result.", "The anisotropy is for 0 K, and includes the dipolar energy. We haven't tested the orbital moments against measurements.", "The remaining notes are on the crystal's structure and ground state.", "r²SCAN can give a metal moments that are too large, or that the real one lacks, and can choose the wrong order."], "caution": "The crystal's structure or ground state is in some doubt; see the notes after the results.", "values": {"anisotropy_constant_MJ_per_m3": 1.04, "anisotropy_energy_meV_per_magnetic_atom": 0.53, "easy_axis": "c", "hard_axis": "b", "direction_is_clear_of_the_k_point_error": true, "orbital_moments_μB": {"spins along c": {"Hf": -0.01, "Zr": -0.015, "Mn": -0.023}, "spins along a": {"Hf": -0.008, "Zr": -0.02, "Mn": -0.033}}}, "structure": {"cell": {"a": 3.197, "b": 11.41, "c": 9.04}, "sites": [["Hf", "8f", 0, 0.1331, 0.0399], ["Zr", "4c", 0, 0.455, 0.25], ["Mn", "4c", 0, 0.743, 0.25]], "relaxed_in": "r²SCAN", "starting_structure": "a calculated one from the Alexandria database"}, "ground_state": {"method": "r²SCAN", "program": "dft", "energy_above_hull_meV_per_atom": 95, "magnetic_order": "antiferromagnetic"}, "notes_on_the_results": {"notes": ["In the calculated order, spins are parallel out to 3.20 Å, and opposed in all of the Mn–Mn pairs at 4.80 Å and in none at 5.92 Å. The real crystal's pattern can be another.", "Spin–orbit coupling is added to the collinear state by second variation. In r²SCAN the spin moments within atomic spheres are Hf ±0.07, Zr ±0.13, Mn ±3.43 μB.", "The easiest direction is c. Spins along a cost 0.53 meV per magnetic atom more, and along b, the hardest, 0.88. The barrier between the first two is K = 1.04 MJ/m³, to within about 0.07 from the k-points and how they are summed.", "In meV per magnetic atom, the energy along a less that along c is made of +0.69 from spin–orbit coupling in second variation with smearing, −0.07 from removing the smearing and −0.08 from the dipolar fields between the atoms (without a sample's shape). Half the change in each element's spin–orbit energy is Hf +0.42, Zr −0.10, Mn +0.29. That splits what two elements cause together equally between them, and would add up to the first part if second order were exact.", "Orbital moments are means over a site's atoms, projected on orthogonalised (Löwdin) atomic orbitals, in second variation, and positive where parallel to the atom's spin.", "The dipolar part is summed over the spin density of the run without spin–orbit coupling. It leaves out each atom's field on itself, taking an atom to be all the points that lie nearest to it.", "In its projected form, r²SCAN sees the spin density only along the direction that is being tested, so a tilt of the spins away from that direction has no exchange field.", "The finest k-mesh has 8,748 points. The directions' energies are summed on it by tetrahedra, which have no smearing but converge more slowly with the k-mesh. The density, the spin and orbital moments and the elements' shares have a Gaussian smearing of 0.1 eV. The PAW data and the cutoff, of 528 eV, are the defaults of the DFT code.", "The remaining notes are on the crystal's structure and ground state.", "Against the structure on which the magnetic orders were first compared, the lowest one's relaxation strains the crystal by up to 1.9%."]}, "run_times": {"this_property": ["r²SCAN single point (8 atoms, 324 k-points, spin-polarised): 46 s on 8 vCPUs (Intel Xeon).", "NumPy and SciPy, dipolar sum over the spin density: 3 s on 8 vCPUs (Intel Xeon).", "r²SCAN single point with force-theorem magnetic anisotropy, continued from the converged state, 2 runs (8 atoms, 324 k-points, spin-polarised): 6.2 min (2,592-point k-mesh for the non-self-consistent bands) and 15 min (8,748-point k-mesh for the non-self-consistent bands) on 8 vCPUs (Intel Xeon).", "Together these used 2.9 vCPU-hours."]}}